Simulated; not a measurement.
{"formula": "CaSiO3", "space_group": "P-1", "property": "point defect", "of": {"defect": "Er on Ca's site", "site": ["Ca", "2i", 0.0289, 0.2509, 0.0054]}, "method": {"name": "HSE06 supercell at one k-point, with the atoms held where r²SCAN left them after a search in PBEsol, and corrected for its size, with the 4f electrons of Er held in the core, as many as Er³⁺ has", "program": "VASP 6.6.1, with our DFT code for the band gap and the permittivities, and pydefect 0.10.1 for the correction", "known_error": "This sort of defect wasn't checked systematically, but donors' levels deeper than 0.1 eV were 0.3 eV from measured ones on average, and anion vacancies' 0.5 eV; any level at which the 4f shell of Er gains or loses an electron is missing, and so is any charge that needs one."}, "notes": ["The remaining notes are on the crystal's structure and ground state.", "The gap in r²SCAN is typically 20 to 30% too narrow, by our tests."], "caution": "Some of these results are doubtful; see the notes after them.", "structure": {"cell": {"a": 7.075, "b": 7.32, "c": 7.925, "alpha": 103.42, "beta": 95.33, "gamma": 90.05}, "sites": [["Ca", "2i", 0.0289, 0.2509, 0.0054], ["Ca", "2i", 0.2602, 0.9235, 0.6996], ["Ca", "2i", 0.2633, 0.4293, 0.7039], ["Si", "2i", 0.2302, 0.5462, 0.3152], ["Si", "2i", 0.2308, 0.1119, 0.3149], ["Si", "2i", 0.4434, 0.7763, 0.103], ["O", "2i", 0.0346, 0.5634, 0.1983], ["O", "2i", 0.0357, 0.036, 0.1963], ["O", "2i", 0.2348, 0.1266, 0.5183], ["O", "2i", 0.2358, 0.6328, 0.5199], ["O", "2i", 0.2724, 0.3208, 0.2801], ["O", "2i", 0.2998, 0.731, 0.9288], ["O", "2i", 0.3298, 0.2267, 0.9021], ["O", "2i", 0.4063, 0.6293, 0.2296], ["O", "2i", 0.4075, 0.9877, 0.2273]], "relaxed_in": "r²SCAN", "starting_structure": "a measured one from the Crystallography Open Database"}, "values": {"stable_charges": null, "transition_levels": null}, "ground_state": {"method": "r²SCAN", "program": "our DFT code", "energy_above_hull_meV_per_atom": 0, "magnetic_order": "none"}, "notes_on_the_results": {"notes": ["Charges from +1 to −1 were calculated, in a supercell of 60 atoms whose images lie 9.5 Å apart. There, at one mean-value k-point, away from Γ, VASP relaxed 14 defect structures with PBEsol, and then, with r²SCAN, the best at each charge that the defect held. A relaxation stops, often at its first step in the second functional, once it is predicted to gain under 4 meV more in the first or 8 meV in the second, and that gain is counted. One that runs out of steps may have up to 50 meV left. The size correction (after Kumagai and Oba) uses a static permittivity of 6.8 to 7.3 by axis. Of three sites it is on the one that is lowest at a charge of +1, by 0.01 and 0.15 eV in PBEsol. Its other charges were started only there, and on another site its levels may differ.", "VASP then ran HSE06 on three of the defect's structures and on the perfect cell, with the atoms held. Those are the states that were stable in r²SCAN or might become so, and the hybrid hasn't tested any other charge. The valence-band top is the perfect cell's highest level, moved by r²SCAN's step from its k-point to the true top, and the gap of 6.7 eV is HSE06's by our DFT code.", "Its levels in HSE06 aren't settled, since not every run finished soundly.", "Counting from the valence-band top, the study from r²SCAN's energies, in the same gap, has (+1/0) at 6.05 eV; (0/−1) at 6.14 eV. That study's energy at a charge of 0 isn't plain r²SCAN's, whose self-interaction tends to spread a carrier. The trapped electron's energy is taken from its orbital, as calculated in the same structure without that carrier. Not all of that study's levels are settled.", "These further numbers aren't settled. By HSE06's own states, at +1 and 0, (+1/0) lies 0.03 eV below the conduction-band bottom."]}, "run_times": {"this_property": ["Our DFT code, r²SCAN single point (30 atoms, 24 k-points): 17 s on 4 vCPUs (AMD EPYC).", "Our DFT code, HSE06 single point with band energies (30 atoms, 18 k-points, bands at 1 k-point): 2.3 min on 16 vCPUs (AMD EPYC).", "Our DFT code, r²SCAN single point with band energies (30 atoms, 48 k-points, bands at 4 k-points): 10 s on 16 vCPUs (AMD EPYC).", "Our DFT code, r²SCAN DFPT Γ-point phonons, permittivity and Born charges with their ground state (30 atoms, 24 k-points, further k-points of its own for the field's response): 79 s on 16 vCPUs (Intel Xeon).", "pydefect, finite-size charge corrections, 17 runs: 2 s each on 4 vCPUs, summing to 34 s.", "Its runs, timed or not, include those on the perfect crystal, and the semilocal search for the defect's structures."]}}